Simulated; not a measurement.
{"formula": "HfS3", "space_group": "Cmcm", "property": "surface energy and band edges", "of": {"face": "(1 3 0)", "termination": "S, with S at 0.42 Å and HfS at 1.61 Å beneath it as cut"}, "method": {"name": "r²SCAN+rVV10 on a slab, with HSE06 for the band edges that are marked so", "program": "dft", "known_error": "In our tests on ten faces, ionisation energies were on average 0.4 eV off in HSE06 and 0.8 in r²SCAN, and up to 1.1 and 1.7 too low (MgO), and seven faces' affinities 0.3 and 0.4 eV off on average, and up to 0.9 and 1.2; the surface energy is untested."}, "notes": ["Layers, chains or molecules can stay where the learned potential left them, with forces under the limit, so the outer atoms' moves are unsure.", "The cut breaks 4.7 Hf–S (2.71 Å) bonds per nm², for the two new faces together.", "The slab is bare and stoichiometric. A learned potential (PET-OMat) chose its cut and starting positions, from which r²SCAN+rVV10 relaxed it, with its middle held. A reconstruction may have been missed.", "The values leave out spin–orbit coupling.", "The remaining notes are on the crystal's structure and ground state.", "The gap in r²SCAN+rVV10 is typically 20 to 30% too narrow, by our tests."], "caution": "The crystal's structure or ground state is in some doubt; see the notes after the results.", "structure": {"cell": {"a": 5.1, "b": 18.193, "c": 3.596}, "sites": [["Hf", "4c", 0, 0.1742, 0.25], ["S", "4c", 0, 0.7239, 0.25], ["S", "8g", 0.2042, 0.9111, 0.25]], "relaxed_in": "r²SCAN+rVV10", "starting_structure": "a calculated one from the Alexandria database", "slab": {"atoms": 40, "thickness_A": 19.5, "surface_cell": {"a": 3.6, "b": 11.89, "gamma": 90.0}}}, "values": {"surface_energy_J_per_m2": 0.37, "ionisation_energy_eV": 5.89, "electron_affinity_eV": 4.66, "ionisation_energy_hse06_eV": 6.23, "electron_affinity_hse06_eV": 4.45, "gap_at_face_eV": 1.23, "tensile_surface_stress_averaged_over_directions_N_per_m": 0.4, "outer_atoms_move_out_from_slab_middle_A": {"S": 0.03}}, "ground_state": {"method": "r²SCAN+rVV10", "program": "dft", "energy_above_hull_meV_per_atom": 8, "magnetic_order": "none"}, "notes_on_the_results": {"notes": ["Another cut of this face gives 0.41 J/m².", "The remaining notes are on the crystal's structure and ground state.", "The crystal lies 8 meV per atom above another structure of this formula, one from the Materials Project in space group P2_1/m."]}, "run_times": {"this_property": ["The learned potential PET-OMat, first guess at the structure, which DFT may not use (8 atoms): 12 s on 4 vCPUs (AMD EPYC).", "The learned potential PET-OMat, screening and relaxations of candidate slabs, 3 runs (at most 128 atoms): from 42 s to 2.8 min (both of those: 1 face) on 16 vCPUs, summing to 5.8 min.", "r²SCAN+rVV10 relaxation in a fixed cell, 8 runs (cell with vacuum): from 6 s (16 atoms, 20 k-points, 4 steps) to 58 s (40 atoms, 5 k-points, 6 steps) on 16 vCPUs, summing to 3.7 min.", "r²SCAN+rVV10 single point, 8 runs: from 5 s (8 atoms, 66 k-points) to 44 s (24 atoms, 8 k-points, cell with vacuum) on 4 vCPUs (Intel Xeon), summing to 2.6 min.", "r²SCAN+rVV10 single point, 7 runs (cell with vacuum): from 8 s (40 atoms, 4 k-points) to 38 s (64 atoms, 6 k-points) on 16 vCPUs, summing to 2.4 min.", "r²SCAN+rVV10 single point with band energies, 4 runs (cell with vacuum): from 10 s (24 atoms, 24 k-points, bands at 37 k-points) to 1.9 min (64 atoms, 6 k-points, bands at 16 k-points) on 16 vCPUs, summing to 3.6 min.", "r²SCAN+rVV10 single point with band energies, 2 runs (8 atoms, bands at 1 k-point): 8 s (48 k-points) and 9 s (96 k-points) on 4 vCPUs (Intel Xeon).", "HSE06 single point with band energies (8 atoms, 96 k-points, bands at 1 k-point): 26 s on 16 vCPUs (AMD EPYC).", "HSE06 single point, 4 runs (cell with vacuum): from 16 s (16 atoms, 12 k-points) to 3.1 min (40 atoms, 4 k-points) on 16 vCPUs (Intel Xeon), summing to 6.7 min.", "Together these used 6.2 vCPU-hours.", "These runs were for 4 cuts of its faces together."]}}